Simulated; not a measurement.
{"formula": "BaCeCuS4", "space_group": "P2_1/m", "property": "electric field gradients and quadrupole couplings", "method": {"name": "r²SCAN", "program": "dft", "known_error": "In our tests on 74 crystals, 83 quadrupole couplings of various elements lay typically 10% from the measured ones, and within 25% four times in five, though small ones can be far off."}, "notes": ["The gradients are for atoms at rest. Vzz is the tensor's principal value of largest size. A coupling is the size of eQVzz/h, for the isotope's tabulated quadrupole moment Q (Stone, IAEA, INDC(NDS)-0833, 2021). A site's number counts its element's sites in the structure's order.", "Spin–orbit coupling is left out, which can move the gradients at and beside Ce. In our tests it moved some heavy elements' by next to nothing, and Bi's in Bi₂Se₃ by over half.", "The remaining notes are on the crystal's structure and ground state.", "r²SCAN leaves the 4f electron of trivalent Ce at the Fermi level, which can make an insulator a metal. A partly filled 4f shell has several states in r²SCAN, and a calculation can end in one that is up to 0.1 eV per atom above the lowest."], "caution": "Some of these results are doubtful; see the notes after them.", "structure": {"cell": {"a": 6.759, "b": 5.752, "c": 8.657, "beta": 107.29}, "sites": [["Ba", "2e", 0.2392, 0.25, 0.4388], ["Ce", "2e", 0.2349, 0.25, 0.9393], ["Cu", "2e", 0.7382, 0.25, 0.8211], ["S", "2e", 0.9245, 0.25, 0.0843], ["S", "2e", 0.9353, 0.25, 0.649], ["S", "4f", 0.4846, 0.5159, 0.7806]], "relaxed_in": "r²SCAN", "starting_structure": "a calculated one from the Alexandria database"}, "values": {"sites": {"Ba": {"Vzz_1e21_V_per_m2": 7.06, "asymmetry": 0.17, "isotope": "137Ba", "quadrupole_coupling_size_MHz": 40.3, "highest_NQR_line_MHz": 20.2}, "Ce": {"Vzz_1e21_V_per_m2": null}, "Cu": {"Vzz_1e21_V_per_m2": -4.45, "asymmetry": 0.83, "Vzz_axis": "at 79° to its shortest bond (to S)", "isotope": "63Cu", "quadrupole_coupling_size_MHz": 23.6, "highest_NQR_line_MHz": 13.1}, "S1": {"Vzz_1e21_V_per_m2": -3.19, "asymmetry": 0.45, "isotope": "33S", "quadrupole_coupling_size_MHz": 5.35, "highest_NQR_line_MHz": 2.76}, "S2": {"Vzz_1e21_V_per_m2": 4.48, "asymmetry": 0.24, "isotope": "33S", "quadrupole_coupling_size_MHz": 7.52, "highest_NQR_line_MHz": 3.8}, "S3": {"Vzz_1e21_V_per_m2": 13.7, "asymmetry": 0.21, "isotope": "33S", "quadrupole_coupling_size_MHz": 23.0, "highest_NQR_line_MHz": 11.6}}}, "ground_state": {"method": "r²SCAN", "program": "dft", "energy_above_hull_meV_per_atom": 30, "magnetic_order": "none"}, "notes_on_the_results": {"notes": ["In 10²¹ V/m², Vzz comes out as +9.95 (asymmetry 0.29) at Ce. That isn't given as a value, since the f shell may be partly filled, and this calculation can't be relied on for which of its orbitals are filled.", "By Löwdin's projections, Cu's d orbitals hold 9.64 electrons, and dxy + dx²−y² − (dxz + dyz)/2 − dz² is −0.07, with z along the axis of Vzz. These counts move charge from anions to cations, so they compare only between sites with like neighbours, and to about 0.03 electron. A positive imbalance makes Vzz more positive, but uneven p orbitals, which aren't counted, often outweigh it.", "At Ba, S1, S2 and S3, a coarser mesh of k-points may change the gradient by up to a quarter, or by 0.04 × 10²¹ V/m² where it is small.", "Where the asymmetry is near 1, Vzz's sign and axis say little."]}, "run_times": {"this_property": ["r²SCAN single point with electric field gradients, 2 runs (14 atoms): 34 s (288 k-points) and 2.6 min (576 k-points) on 16 vCPUs.", "r²SCAN single point (14 atoms, 288 k-points): 64 s on 16 vCPUs (Intel Xeon).", "Together these used 68 vCPU-minutes."]}}